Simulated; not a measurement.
{"formula": "Ca4SbS2", "space_group": "Cmcm", "property": "relaxed structure and formation energy", "method": {"name": "r²SCAN+rVV10", "program": "dft", "known_error": "On compounds with a large volume per atom in our tests, it missed measured formation enthalpies by 0.06 eV per atom and volumes by 1.7% on average. Its competing phases and elements may have used any of our builds. Put on one zero, their energies agreed within 0.13 meV per atom in nine of ten, but about one magnetic run in fifty ended in another state."}, "notes": ["A learned potential took the relaxation's first steps, and DFT finished it. No distortion of lower symmetry was looked for, except any that an order of spins or orbitals brings, so the crystal may be unstable against one.", "The values with spin–orbit coupling rest on a further run, with no atom moved and the spins started along c. All the others leave it out.", "The hull is built from a list of measured and predicted phases of these elements, in the same method. Most of those were relaxed by a learned potential and then loosely by DFT, which in a few left the potential's cell as it was.", "A label such as Ca1 counts that element's sites, in the structure's order.", "The formation energy is relative to fcc Ca, rhombohedral Sb and orthorhombic S₈.", "Our list of phases has no other structure of this formula, so none was compared.", "Its gap is called direct or indirect in the zone of the magnetic cell, which is twice as large as the crystal's primitive cell and folds its bands.", "r²SCAN+rVV10 can choose the wrong magnetic order, or give one to a crystal that really has none."], "caution": "Some of these results are doubtful; see the notes after them.", "values": {"formation_energy_eV_per_atom": -1.802, "energy_above_hull_meV_per_atom": 75, "cohesive_energy_eV_per_atom": 4.35, "band_gap_eV": 0.44, "gap_is_direct": false, "least_direct_gap_eV": 0.6, "density_g_per_cm3": 3.03, "volume_Å3_per_atom": 27.07, "magnetic_order": "antiferromagnetic", "kind_of_order_is_decided_in_this_method": true, "net_moment_μB_per_formula_unit": 0.0, "formation_energy_with_spin_orbit_eV_per_atom": -1.802, "band_gap_with_spin_orbit_eV": 0.44, "dimensions_of_bonding": 3, "is_polar": false, "nearest_neighbours_Å": {"Ca–S": 2.74, "Ca–Sb": 3.11}, "neighbours": {"Ca1": "4 S at 2.85 Å and 2 Sb at 3.70 Å [CaS₄ square, angles 85 to 95°]", "Ca2": "2 S at 2.80 Å (141° apart) and 2 Sb at 3.11 Å [CaS₂Sb₂, with angles of 85, 104 and 141°]", "Ca3": "3 S (1 at 2.74 and 2 at 2.90 Å) and 2 Sb at 3.18 Å [CaS₃, with angles of 92 and 93°]", "Sb": "8 Ca (2 at 3.11, 4 at 3.18 and 2 at 3.70 Å) [1 more Ca at 4.34 Å]", "S": "6 Ca at 2.74 to 2.90 Å [SCa₆ octahedron, angles 85 to 95°]"}, "shortest_distances_of_other_pairs_Å": {"Ca–Ca": 3.5}, "lowest_mixture_of_other_formulas": [{"formula": "CaS", "space_group": "Fm-3m", "share_of_atoms": 0.571, "formation_energy_eV_per_atom": -2.485, "structure_is_from": "the Materials Project"}, {"formula": "Ca2Sb", "space_group": "I4/mmm", "share_of_atoms": 0.429, "formation_energy_eV_per_atom": -1.066, "structure_is_from": "the Materials Project"}], "energy_above_that_mixture_meV_per_atom": 75}, "structure": {"cell": {"a": 4.205, "b": 13.27, "c": 13.583}, "sites": [["Ca", "4a", 0, 0, 0], ["Ca", "4c", 0, 0.4371, 0.25], ["Ca", "8f", 0, 0.2676, 0.6213], ["Sb", "4c", 0, 0.11, 0.25], ["S", "8f", 0, 0.3669, 0.0559]], "relaxed_in": "r²SCAN+rVV10", "before_relaxation": {"source": "a calculated one from the Alexandria database", "space_group": "Cmcm", "cell": {"a": 4.233, "b": 13.354, "c": 13.696}, "sites": [["Ca", "4a", 0, 0, 0], ["Ca", "4c", 0, 0.4379, 0.25], ["Ca", "8f", 0, 0.2678, 0.6203], ["Sb", "4c", 0, 0.111, 0.25], ["S", "8f", 0, 0.3671, 0.0564]]}}, "notes_on_the_results": {"notes": ["Through its 4 S, Ca1 shares edges with 4 Ca, and corners with 12 Ca (Ca–S–Ca 93 to 178°). Through its 2 S, Ca2 shares corners with 10 Ca (Ca–S–Ca 85 to 171°). Through its 3 S, Ca3 shares edges with 3 Ca, and corners with 9 Ca (Ca–S–Ca 85 to 178°). That count leaves out Sb.", "In r²SCAN+rVV10, a gap as narrow as this crystal's is often half the real one, or less."]}, "run_times": {"relaxation_and_ground_state": ["The learned potential PET-MAD, first guess at the structure, which DFT may not use (14 atoms): 18 s on 4 vCPUs (AMD EPYC).", "r²SCAN+rVV10 single point, 2 runs (14 atoms): 17 s (96 k-points, light settings) and 18 s (24 k-points, spin-polarised) on 4 vCPUs.", "r²SCAN+rVV10 single point, 11 runs: from 9 s (14 atoms, 96 k-points, spin-polarised, light settings) to 44 s (28 atoms, 120 k-points, spin-polarised) on 16 vCPUs (AMD EPYC), summing to 2.9 min.", "r²SCAN+rVV10 relaxation, 2 runs (14 atoms, 96 k-points): 15 s (5 steps) and 19 s (spin-polarised, 4 steps) on 16 vCPUs (AMD EPYC).", "r²SCAN+rVV10 single point with band energies, 4 runs (28 atoms, spin-polarised): from 25 s (20 k-points, bands at 12 k-points) to 99 s (120 k-points, bands at 67 k-points) on 16 vCPUs, summing to 4.0 min.", "r²SCAN+rVV10+SOC single point with band energies (28 atoms, 20 k-points, bands at 12 k-points): 66 s on 16 vCPUs (AMD EPYC).", "Together these used 2.3 vCPU-hours."]}}